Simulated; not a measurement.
{"formula": "Sc2Co5P3", "space_group": "Cmc2_1", "property": "magnetic ground state among collinear orders", "method": {"name": "r²SCAN", "program": "dft", "known_error": "On metals of V to Ni other than oxides and halides in our tests, it told rightly whether a magnet has a net moment or is an antiferromagnet in 82 of 96, made strong magnets' net moments 14% too large on average, and gave moments to 13 of 22 that have no magnetic order. Its competing phases and elements may have used any of our builds. Put on one zero, their energies agreed within 0.13 meV per atom in nine of ten, but about one magnetic run in fifty ended in another state."}, "notes": ["The moments are spins alone, and a site's is that within a sphere whose radius is about 0.4 of its atom's shortest bond.", "A label such as Sc1 counts that element's sites, in the structure's order.", "The polarisation is averaged over about 0.1 eV.", "Moments that are too large can reverse the polarisation's sign, as they do in iron.", "r²SCAN puts the magnetic metals Cr, Fe and Co too low in energy beside many of their compounds, so one that has been made can seem unstable, most of all where that element is among its competing phases.", "In our tests r²SCAN made most magnetic metals' net moments too large, a few by over half. A weak moment can be several times too large, and even a large one may not be real."], "caution": "Some of these results are doubtful; see the notes after them.", "structure": {"cell": {"a": 3.729, "b": 21.751, "c": 6.063}, "sites": [["Sc", "4a", 0, 0.0202, 0], ["Sc", "4a", 0, 0.3241, 0.0233], ["Co", "4a", 0, 0.0982, 0.3656], ["Co", "4a", 0, 0.2072, 0.2321], ["Co", "4a", 0, 0.2087, 0.8352], ["Co", "4a", 0, 0.3711, 0.5268], ["Co", "4a", 0, 0.4424, 0.16], ["P", "4a", 0, 0.1119, 0.7383], ["P", "4a", 0, 0.2681, 0.5327], ["P", "4a", 0, 0.4521, 0.7871]], "relaxed_in": "r²SCAN", "starting_structure": "a calculated one from the Alexandria database"}, "values": {"magnetic_order": "ferrimagnetic", "kind_of_order_is_decided_in_this_method": false, "net_moment_μB_per_formula_unit": 2.94, "magnetisation_T": 0.28, "site_moments_μB": {"Sc1": -0.03, "Sc2": -0.08, "Co1": 0.9, "Co2": 1.15, "Co3": 0.56, "Co4": 1.18, "Co5": -0.34}, "spin_polarisation_at_fermi_level_percent": 31, "list_of_orders": [{"order": "parallel spins on Co1, Co2, Co3 and Co4 with Co5 opposed", "energy_meV_per_magnetic_atom": 0}, {"order": "spins opposed in none of the Co2–Co3 pairs at 2.41 Å, none at 2.69 Å, none of the Co4–Co5 pairs at 2.71 Å, all of the Co5–Co5 pairs at 3.93 Å and none of the Co2–Co4 pairs at 3.99 Å", "energy_meV_per_magnetic_atom": 1.8}, {"order": "spins opposed in none of the Co2–Co3 pairs at 2.41 Å, half at 2.69 Å, all of the Co4–Co5 pairs at 2.71 Å, none of the Co5–Co5 pairs at 3.93 Å and all of the Co2–Co4 pairs at 3.99 Å", "energy_meV_per_magnetic_atom": 7.4}, {"order": "spins opposed in all of the Co2–Co3 pairs at 2.41 Å, none at 2.69 Å, all of the Co4–Co5 pairs at 2.71 Å, all of the Co5–Co5 pairs at 3.93 Å and none of the Co2–Co4 pairs at 3.99 Å", "energy_meV_per_magnetic_atom": 32}]}, "ground_state": {"method": "r²SCAN", "program": "dft", "energy_above_hull_meV_per_atom": 112}, "notes_on_the_results": {"notes": ["By their coarse meshes of k-points, the list's energies can be several meV off.", "The magnetic order is undecided, since the lowest states are too close to rank with confidence. One of them has opposed spins and no net moment, and the values are for another.", "This is the lowest state found from 52 collinear starts. The list's distances and energies, per magnetic atom, are from rougher runs with fewer k-points, on the structure relaxed from parallel spins. With the two compared states relaxed and with the full k-points, the best other state (spins opposed in none of the Co2–Co3 pairs at 2.41 Å, half at 2.69 Å, all of Co4–Co5 at 2.71 Å, none of Co5–Co5 at 3.93 Å and all of Co2–Co4 at 3.99 Å) lies within 0.1 meV per magnetic atom of it. The list leaves out further states, from +12.0 up. The atoms that count as magnetic here are 4/5 of the Co."]}}